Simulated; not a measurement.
{"formula": "Sr2HgP2", "space_group": "Cmc2_1", "property": "Bader charges", "method": {"name": "r²SCAN+rVV10, with Bader's analysis of the density", "program": "our DFT code", "known_error": "In our tests on over 100 crystals, our DFT code's and VASP's mean charges of an element differed by 0.01 e in the median, and by about 0.3 e at most, in perchlorates, where our DFT code's match a calculation with all the electrons."}, "notes": ["Sites are numbered by element in the order of the structure's list, and are given only where an element's atoms differ by 0.05 e or more.", "A Bader charge is not an oxidation state: in a salt it's usually smaller, and in an alloy it also counts how the atoms share the space.", "Our own script averages the atoms' charges, and gives any maximum of the density on a bond between two like atoms of a non-metal or metalloid to those atoms.", "The values leave out spin–orbit coupling.", "The remaining notes are on the crystal's structure and ground state.", "Without spin–orbit coupling, a narrow gap in r²SCAN+rVV10 of a compound of Sb, Te, Hg or Tl can be too wide as well as too narrow."], "structure": {"cell": {"a": 4.327, "b": 16.539, "c": 7.426}, "sites": [["Sr", "4a", 0, 0.0344, 0], ["Sr", "4a", 0, 0.2028, 0.3446], ["Hg", "4a", 0, 0.4013, 0.1553], ["P", "4a", 0, 0.1755, 0.751], ["P", "4a", 0, 0.4366, 0.7945]], "relaxed_in": "r²SCAN+rVV10", "starting_structure": "a calculated one from the Open Quantum Materials Database"}, "values": {"mean_charges_e": {"Sr": 1.43, "Hg": -0.13, "P": -1.37}, "charges_of_unlike_sites_e": {"P1": -1.28, "P2": -1.45}, "mean_basin_volumes_Å3": {"Sr": 19.8, "Hg": 25.8, "P": 33.7}}, "ground_state": {"method": "r²SCAN+rVV10", "program": "our DFT code", "energy_above_hull_meV_per_atom": 0, "magnetic_order": "none"}, "run_times": {"this_property": ["Our DFT code, r²SCAN+rVV10 single point with Bader charges (10 atoms, 160 k-points): 41 s on 4 vCPUs (Intel Xeon)."]}}